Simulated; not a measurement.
{"material": "amorphous SiO₂/largely crystalline HfO₂ with an oxide layer of 50% Sr and 50% Ti", "family": "dipole layers between amorphous silica and largely crystalline hafnia", "design": {"dopant": "Sr", "codopant": "Ti", "share": 50}, "added_cations_1e14_per_cm2": {"Sr": 3.63, "Ti": 3.63}, "method": "Learned potentials made this structure. NEP89 quenched the two films, and PET-MAD relaxed them, and then, with every mass set to 25 u, melted the middle of the stack at 5000 K, held it at 3200 K for 4.5 ps, cooled it to 1400 K in 9 ps and then to 100 K, and relaxed it. r²SCAN at 500 eV (PAW, Γ point, dipole correction) then relaxed it for up to 12 steps, towards 0.12 eV/Å. Atoms tagged 0 stayed where the potentials put them, and those tagged 2 moved as one body. The undoped stacks' and crystalline oxides' values were calculated beforehand in the DFT code, with the same PAW files. A threshold shift is the vacuum step of a blank, which is the same stack with a layer of HfO₂, less this stack's.", "check_against_measurements": "This method missed its check: for six elements, differences between mean shifts were 0.32 V off, where 0.25 was allowed and predicting no change gives 0.44. That supports a large change's direction, and not its size. The other quantities are unchecked. Measured with Sr alone, in other stacks: the most negative of five caps of unknown dose (Kirsch et al., Applied Physics Letters, 2008), whose shifts were 0.25 to 0.6 V in size (Sivasubramani et al., VLSI Symposium 2007). Measured with Ti alone, in other stacks: about +0.25 V for 1 nm of its oxide (Maeng et al., Applied Physics Letters 96, 082905, 2010).", "limits": "There is no silicon channel, gate metal or fixed charge, and the layer was put at the interface by hand. The potentials have no explicit long-range electrostatics. PET-MAD's energies favour large dipoles more than r²SCAN's do, so it probably exaggerates differences between layers. The slab's free faces can set its gap. The melt's height is fixed by an assumed volume for each oxide, which the added thickness mostly repeats.", "note": "This is one small glass. Its step scatters from glass to glass by 0.6 to 1.2 V, depending on the layer, so only the mean of many is a prediction. A state's shares are as the DFT code divides it among the atoms, and another division would give other shares.", "zero_of_the_shifts": "The blank only adds HfO₂ to HfO₂, which should shift nothing, yet its vacuum step lies 0.26 ± 0.05 V from that of the stack with no layer, for an unknown cause. So the zero of these shifts is unsure by about that much, and those from the blank were mostly more negative than the measured ones.", "threshold_shift_of_all_cells_V": {"mean": -0.597, "standard_error": 0.075, "cells": 128, "mean_from_the_stack_with_no_layer": -0.332}, "r2SCAN": {"vacuum_step_hafnia_less_silica_eV": -0.277, "slab_gap_eV": 3.064, "highest_filled_state_shares": {"Si": 0.0, "O": 0.95, "Hf": 0.05, "Sr": 0.0, "Ti": 0.0}, "lowest_empty_state_shares": {"Si": 0.01, "O": 0.2, "Hf": 0.02, "Sr": 0.0, "Ti": 0.76}, "threshold_shift_V": -0.685, "largest_force_left_eV_per_angstrom": 0.555, "dopants": {"Sr": {"effective_coordination_number": 4.89, "oxygen_bond_angstrom": 2.527, "share_of_its_oxygens_on_Si": 0.76, "share_of_its_oxygens_on_Hf": 0.24}, "Ti": {"effective_coordination_number": 4.64, "oxygen_bond_angstrom": 1.89, "share_of_its_oxygens_on_Si": 0.45, "share_of_its_oxygens_on_Hf": 0.45}}, "Si_O_Si_bridges": 40, "oxygens_on_one_Si": 16, "O_O_bonds": 0}, "structure_from_the_learned_potentials": {"cell_angstrom": [10.5, 10.5, 29.0], "elements": "Si O Si O O Si Si O Si O O O O Si O Si O O O O Si O Si O O Si Si Si O O O O Si O O Si O O O Si O O O Si O Si O O O O O O O Si Si O O O O O O O Si Si Si O Si O O Si O O Hf Hf Hf Hf Hf O O O Hf Hf O Hf Hf O O O O O O Hf O O O O O O Hf Hf O Hf O O O O O O Hf O O O Hf O Hf O Hf Hf O O O O O Hf O Hf O O O O O Hf Hf O Hf Hf O O O O O O O O O O O O Sr Ti O O Sr O O O Ti Sr O Ti Sr O Ti O", "tags": "11110010100100000000010111100001010100101010001010110011000111111111001122212222211122112112121211111212111212122212112122121212122112212111212211111111111111111111", "positions_angstrom": [[7.052, 4.784, 9.004], [3.905, 2.599, 17.864], [2.552, 0.464, 11.486], [1.484, 10.124, 12.446], [0.617, 8.298, 5.715], [5.634, 7.336, 8.395], [4.933, 3.211, 10.782], [6.863, 6.361, 8.845], [0.296, 9.093, 12.061], [8.092, 10.269, 7.791], [0.619, 5.64, 5.85], [5.141, 8.087, 9.729], [3.835, 1.949, 5.224], [0.667, 4.243, 6.68], [4.625, 6.351, 7.569], [8.202, 0.136, 6.196], [4.425, 3.103, 7.466], [7.179, 9.641, 5.384], [0.771, 4.534, 8.279], [8.822, 2.155, 8.425], [4.677, 1.736, 8.304], [5.803, 4.092, 9.701], [8.435, 2.931, 7.058], [2.599, 8.645, 9.383], [5.208, 5.732, 15.271], [2.991, 5.629, 11.317], [6.044, 9.195, 16.324], [1.352, 7.004, 6.31], [7.817, 1.752, 6.073], [5.42, 7.312, 5.223], [9.778, 3.491, 6.358], [0.23, 9.033, 10.404], [3.579, 0.453, 5.867], [8.291, 4.719, 10.059], [2.006, 3.444, 6.248], [3.762, 8.421, 10.484], [9.753, 10.49, 5.716], [1.272, 7.04, 7.944], [3.545, 7.158, 11.495], [5.799, 8.831, 5.789], [3.787, 9.801, 11.342], [2.869, 7.014, 5.762], [4.66, 8.446, 15.9], [7.788, 0.97, 8.839], [6.238, 1.427, 8.628], [0.658, 9.84, 6.212], [8.226, 7.403, 11.101], [2.009, 0.063, 5.658], [10.384, 6.205, 10.161], [0.725, 9.852, 7.821], [7.995, 0.459, 10.362], [9.338, 9.562, 12.57], [3.978, 0.544, 7.445], [3.627, 3.347, 6.07], [1.486, 6.53, 13.585], [1.826, 0.543, 10.009], [5.976, 8.555, 7.382], [4.214, 4.76, 5.471], [7.401, 4.099, 7.581], [1.904, 5.361, 12.499], [0.644, 7.673, 12.78], [4.14, 2.13, 9.81], [8.983, 5.96, 10.988], [1.027, 5.901, 9.08], [6.003, 4.549, 16.064], [3.992, 4.38, 11.498], [1.304, 9.646, 9.323], [9.01, 5.197, 12.397], [4.566, 9.791, 5.306], [4.319, 6.324, 5.966], [9.18, 9.866, 17.966], [2.415, 5.613, 9.833], [6.835, 4.388, 22.245], [9.422, 2.635, 23.344], [4.172, 9.637, 23.337], [2.633, 4.259, 18.307], [9.424, 9.635, 23.341], [8.275, 0.888, 23.769], [5.426, 6.136, 21.761], [2.704, 6.137, 21.956], [1.588, 4.388, 22.248], [5.593, 6.063, 19.394], [4.168, 6.814, 18.074], [10.485, 2.646, 19.658], [9.421, 6.134, 23.343], [5.466, 4.391, 23.72], [9.448, 7.791, 19.42], [1.327, 4.324, 20.09], [0.216, 7.89, 23.71], [6.216, 7.923, 20.094], [4.443, 0.124, 17.691], [1.588, 7.888, 22.24], [6.073, 0.158, 15.6], [8.274, 4.388, 23.772], [1.5, 6.104, 18.372], [0.215, 4.383, 23.718], [6.629, 9.44, 17.908], [9.253, 4.352, 19.865], [2.479, 7.968, 18.473], [2.74, 0.875, 18.612], [4.084, 4.478, 19.68], [6.837, 7.883, 22.242], [2.742, 5.04, 16.38], [2.701, 2.64, 21.96], [6.674, 0.873, 20.06], [6.572, 2.274, 17.916], [3.569, 9.102, 19.6], [0.177, 2.63, 21.762], [5.282, 2.754, 19.515], [7.956, 6.134, 21.95], [2.914, 6.982, 14.204], [5.423, 2.646, 21.76], [6.839, 0.888, 22.242], [2.701, 9.639, 21.948], [0.008, 9.658, 19.618], [5.464, 0.889, 23.709], [8.011, 0.922, 18.493], [5.348, 9.762, 19.627], [8.275, 7.881, 23.769], [6.673, 4.296, 20.013], [7.951, 2.64, 21.955], [3.025, 7.892, 23.767], [5.776, 4.651, 17.676], [4.172, 2.639, 23.346], [1.292, 7.891, 20.141], [1.586, 0.888, 22.242], [7.257, 8.199, 15.879], [3.025, 0.886, 23.768], [9.855, 5.296, 17.613], [0.174, 9.639, 21.756], [5.466, 7.888, 23.713], [8.329, 8.012, 17.684], [7.98, 4.319, 18.108], [3.024, 4.391, 23.777], [4.174, 6.138, 23.346], [10.427, 5.986, 19.685], [5.424, 9.634, 21.753], [9.352, 0.89, 19.989], [9.124, 2.547, 18.051], [1.336, 0.867, 20.153], [0.181, 6.133, 21.763], [5.461, 3.145, 15.456], [0.215, 0.883, 23.716], [7.948, 9.635, 21.96], [5.872, 2.668, 11.935], [3.098, 1.652, 12.335], [9.776, 7.529, 16.371], [6.542, 9.344, 12.451], [3.516, 3.37, 13.953], [0.591, 6.298, 16.539], [3.59, 1.302, 15.308], [1.446, 9.757, 18.16], [8.438, 6.555, 14.416], [7.427, 6.34, 18.404], [0.505, 5.859, 14.692], [7.632, 4.673, 15.974], [7.872, 9.255, 11.444], [4.395, 9.958, 13.812], [2.015, 7.601, 16.493], [3.695, 6.705, 15.91], [8.135, 2.872, 11.819], [1.469, 2.562, 18.228], [4.905, 1.524, 16.41], [4.109, 1.148, 20.041]]}, "structure_after_r2SCAN": {"cell_angstrom": [10.5, 10.5, 29.0], "elements": "Si O Si O O Si Si O Si O O O O Si O Si O O O O Si O Si O O Si Si Si O O O O Si O O Si O O O Si O O O Si O Si O O O O O O O Si Si O O O O O O O Si Si Si O Si O O Si O O Hf Hf Hf Hf Hf O O O Hf Hf O Hf Hf O O O O O O Hf O O O O O O Hf Hf O Hf O O O O O O Hf O O O Hf O Hf O Hf Hf O O O O O Hf O Hf O O O O O Hf Hf O Hf Hf O O O O O O O O O O O O Sr Ti O O Sr O O O Ti Sr O Ti Sr O Ti O", "tags": "11110010100100000000010111100001010100101010001010110011000111111111001122212222211122112112121211111212111212122212112122121212122112212111212211111111111111111111", "positions_angstrom": [[7.12, 4.779, 9.04], [4.42, 3.234, 17.568], [2.542, 0.632, 11.444], [1.315, 10.524, 12.379], [0.617, 8.298, 5.715], [5.634, 7.336, 8.395], [5.004, 3.173, 10.793], [6.863, 6.361, 8.845], [0.384, 9.256, 12.003], [8.092, 10.269, 7.791], [0.619, 5.64, 5.85], [5.173, 8.205, 9.675], [3.835, 1.949, 5.224], [0.667, 4.243, 6.68], [4.625, 6.351, 7.569], [8.202, 0.136, 6.196], [4.425, 3.103, 7.466], [7.179, 9.641, 5.384], [0.771, 4.534, 8.279], [8.822, 2.155, 8.425], [4.677, 1.736, 8.304], [5.902, 4.042, 9.737], [8.435, 2.931, 7.058], [2.624, 8.708, 9.366], [5.883, 6.387, 15.031], [3.135, 5.641, 11.21], [6.55, 9.805, 16.021], [1.352, 7.004, 6.31], [7.817, 1.752, 6.073], [5.42, 7.312, 5.223], [9.778, 3.491, 6.358], [0.252, 9.186, 10.371], [3.579, 0.453, 5.867], [8.353, 4.78, 10.102], [2.006, 3.444, 6.248], [3.8, 8.51, 10.461], [9.753, 10.49, 5.716], [1.272, 7.04, 7.944], [3.672, 7.158, 11.341], [5.799, 8.831, 5.789], [3.717, 9.855, 11.384], [2.869, 7.014, 5.762], [5.17, 8.998, 15.681], [7.788, 0.97, 8.839], [6.238, 1.427, 8.628], [0.658, 9.84, 6.212], [8.306, 7.487, 10.828], [2.009, 0.063, 5.658], [10.517, 6.216, 10.203], [0.725, 9.852, 7.821], [8.003, 0.384, 10.327], [9.393, 9.349, 12.603], [3.978, 0.544, 7.445], [3.627, 3.347, 6.07], [1.916, 6.823, 13.422], [1.903, 0.639, 9.921], [5.976, 8.555, 7.382], [4.214, 4.76, 5.471], [7.401, 4.099, 7.581], [2.11, 5.489, 12.478], [1.101, 7.928, 12.584], [4.181, 2.136, 9.812], [9.054, 6.051, 10.913], [1.092, 5.887, 9.068], [6.574, 5.115, 15.772], [4.153, 4.422, 11.485], [1.353, 9.734, 9.296], [9.046, 5.541, 12.43], [4.566, 9.791, 5.306], [4.319, 6.324, 5.966], [9.705, 10.55, 17.669], [2.507, 5.539, 9.754], [7.38, 5.07, 21.942], [9.967, 3.316, 23.04], [4.716, 10.319, 23.033], [3.191, 4.928, 18.042], [9.969, 10.316, 23.038], [8.82, 1.57, 23.466], [5.97, 6.817, 21.457], [3.249, 6.818, 21.653], [2.133, 5.07, 21.944], [6.116, 6.722, 19.133], [4.688, 7.414, 17.838], [11.015, 3.338, 19.362], [9.966, 6.815, 23.04], [6.011, 5.072, 23.417], [9.978, 8.494, 19.14], [1.88, 5.018, 19.79], [0.76, 8.571, 23.406], [6.721, 8.595, 19.812], [4.958, 0.728, 17.355], [2.133, 8.57, 21.937], [6.597, 0.746, 15.253], [8.819, 5.07, 23.468], [2.021, 6.76, 18.033], [0.76, 5.065, 23.414], [7.149, 10.069, 17.596], [9.819, 5.068, 19.568], [3.041, 8.648, 18.154], [3.276, 1.528, 18.318], [4.649, 5.106, 19.403], [7.382, 8.564, 21.938], [3.442, 5.596, 16.133], [3.246, 3.321, 21.656], [7.236, 1.541, 19.77], [6.979, 2.712, 17.538], [4.079, 9.846, 19.263], [0.722, 3.312, 21.458], [5.837, 3.399, 19.19], [8.501, 6.815, 21.646], [3.389, 7.227, 13.949], [5.967, 3.327, 21.457], [7.383, 1.569, 21.938], [3.246, 10.32, 21.645], [0.55, 10.348, 19.315], [6.009, 1.571, 23.405], [8.553, 1.598, 18.19], [5.892, 10.434, 19.337], [8.82, 8.562, 23.466], [7.247, 4.958, 19.693], [8.495, 3.321, 21.652], [3.57, 8.573, 23.464], [6.358, 5.187, 17.391], [4.717, 3.321, 23.043], [1.858, 8.547, 19.816], [2.13, 1.569, 21.939], [7.779, 8.842, 15.604], [3.57, 1.568, 23.464], [10.258, 6.198, 17.376], [0.718, 10.32, 21.453], [6.01, 8.57, 23.409], [8.872, 8.698, 17.383], [8.547, 5.093, 17.847], [3.569, 5.072, 23.474], [4.718, 6.82, 23.042], [11.0, 6.706, 19.404], [5.969, 10.315, 21.45], [9.907, 1.582, 19.681], [9.595, 3.269, 17.777], [1.886, 1.539, 19.842], [0.725, 6.814, 21.46], [6.056, 3.756, 15.025], [0.76, 1.564, 23.412], [8.492, 10.316, 21.656], [5.927, 2.604, 11.964], [3.204, 1.82, 12.213], [10.338, 8.362, 16.004], [6.648, 9.292, 12.361], [3.711, 3.974, 14.087], [1.07, 7.096, 16.274], [4.105, 1.919, 15.088], [1.966, 10.414, 17.836], [8.814, 7.243, 14.164], [7.868, 7.06, 18.074], [0.946, 6.294, 14.607], [8.206, 5.191, 15.679], [7.974, 9.273, 11.33], [4.956, 10.861, 13.342], [2.594, 8.226, 16.166], [4.295, 7.292, 15.604], [7.922, 3.486, 12.878], [1.974, 3.252, 17.917], [5.471, 2.089, 16.166], [4.67, 1.808, 19.72]]}, "run_times": ["melt and quench of 2 cells with the learned potential PET-MAD, 64 runs (164 atoms): 2,207 to 5,026 s each on 4 vCPUs (AMD EPYC, Intel Xeon).", "r²SCAN relaxation, 128 runs (164 atoms): 118 to 1,129 s each on 16 vCPUs (AMD EPYC, Intel Xeon).", "HSE06 single point, 4 runs (164 atoms): 443 to 894 s each on 16 vCPUs (AMD EPYC, Intel Xeon)."]}